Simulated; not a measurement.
{"formula": "Cs3Sc3PaSe8", "space_group": "R-3m", "property": "relaxed structure and formation energy", "method": {"name": "r²SCAN+rVV10", "program": "dft", "known_error": "On compounds of Pa to Cm in our tests, with or without rVV10, it missed over 50 measured formation enthalpies by 0.07 to 0.08 eV per atom and 147 volumes by 2.2% on average. Its competing phases and elements may have used any of our builds. Put on one zero, their energies agreed within 0.13 meV per atom in nine of ten, but about one magnetic run in fifty ended in another state."}, "notes": ["A learned potential took the relaxation's first steps, and DFT finished it. No distortion of lower symmetry was looked for, except any that an order of spins or orbitals brings, so the crystal may be unstable against one.", "The values with spin–orbit coupling rest on a further run, with no atom moved and the spins started along c. All the others leave it out. With Pa to Cm we haven't tested the coupling's effect on the formation energy against measurement, and it can differ much between functionals and between programs.", "The hull is built from a list of measured and predicted phases of these elements, in the same method. Most of those were relaxed by a learned potential and then loosely by DFT, which in a few left the potential's cell as it was.", "In our tests the cohesive energies of 22 transition metals missed by 0.4 eV per atom on average, and a compound carries its elements' errors in proportion.", "In our tests the cohesive energies of Th to Cm missed by up to 1 eV per atom.", "A label such as Se1 counts that element's sites, in the structure's order.", "The formation energy is relative to bcc Cs, hcp Sc (ferromagnetic in r²SCAN+rVV10, unlike the real metal; the moments lower that metal by about 40 meV per Sc atom), tetragonal Pa and trigonal Se.", "Our list of phases has no other structure of this formula, so none was compared.", "Few compounds of Pa have been made, so a missing competing phase is likelier than usual.", "A partly filled 5f shell has several states in r²SCAN, and a calculation can end in one that is up to 0.1 eV per atom above the lowest, with another gap and another ranking of the magnetic orders.", "The moments on protactinium are the spins alone, without the orbital moment, which opposes the spin and is usually as large or larger. The real moments on protactinium, and their order, may be quite different, or they may vanish.", "Protactinium has no stable isotope, so this crystal is radioactive.", "Its gap is called direct or indirect in the zone of the magnetic cell, which is twice as large as the crystal's primitive cell and folds its bands. r²SCAN puts the filled 5f levels of protactinium too high and the empty ones too low, so the real gap may be much wider than r²SCAN's.", "Its band edges weren't searched for again with spin–orbit coupling, so its gap with that may be too wide. Its two gaps alone don't show whether spin–orbit coupling has inverted the bands.", "With spin–orbit coupling a gap in r²SCAN+rVV10 is usually too narrow, unless the bands are inverted, so it needn't be nearer the real one than the gap without.", "r²SCAN+rVV10 can choose the wrong magnetic order, or give one to a crystal that really has none."], "caution": "Some of these results are doubtful; see the notes after them.", "values": {"formation_energy_eV_per_atom": -1.834, "energy_above_hull_meV_per_atom": 4, "cohesive_energy_eV_per_atom": 4.73, "band_gap_eV": 0.28, "gap_is_direct": true, "least_direct_gap_eV": 0.28, "density_g_per_cm3": 4.96, "volume_Å3_per_atom": 31.15, "magnetic_order": "antiferromagnetic", "kind_of_order_is_decided_in_this_method": false, "net_moment_μB_per_formula_unit": 0.0, "formation_energy_with_spin_orbit_eV_per_atom": -1.833, "band_gap_with_spin_orbit_eV": 0.15, "dimensions_of_bonding": 3, "is_polar": false, "nearest_neighbours_Å": {"Sc–Se": 2.74, "Pa–Se": 2.86, "Cs–Se": 3.56}, "neighbours": {"Cs": "6 Se (4 at 3.56 and 2 at 3.57 Å)", "Sc": "6 Se at 2.74 Å [ScSe₆ octahedron, angles 86 to 94°]", "Pa": "6 Se at 2.86 Å [PaSe₆ octahedron, angles 86 to 94°]", "Se1": "3 Sc at 2.74 Å and 3 Cs at 3.57 Å", "Se2": "2 Sc at 2.74 Å, 1 Pa at 2.86 Å and 2 Cs at 3.56 Å"}, "lowest_mixture_of_other_formulas": [{"formula": "CsScSe2", "space_group": "P6_3/mmc", "share_of_atoms": 0.4, "formation_energy_eV_per_atom": -1.867, "structure_is_from": "Alexandria"}, {"formula": "Cs2Pa2Se5", "space_group": "Cmce", "share_of_atoms": 0.3, "formation_energy_eV_per_atom": -1.666, "structure_is_from": "Alexandria"}, {"formula": "CsSc3Se5", "space_group": "Pnma", "share_of_atoms": 0.3, "formation_energy_eV_per_atom": -1.97, "structure_is_by_analogy": true}], "energy_above_that_mixture_meV_per_atom": 4}, "structure": {"cell": {"a": 8.029, "c": 25.11}, "sites": [["Cs", "9d", 0.5, 0, 0.5], ["Sc", "9e", 0.5, 0, 0], ["Pa", "3a", 0, 0, 0], ["Se", "6c", 0, 0, 0.2748], ["Se", "18h", 0.1598, 0.8402, 0.6058]], "relaxed_in": "r²SCAN+rVV10", "before_relaxation": {"source": "a calculated one from the Alexandria database", "space_group": "R-3m", "cell": {"a": 8.098, "c": 25.401}, "sites": [["Cs", "9d", 0.5, 0, 0.5], ["Sc", "9e", 0.5, 0, 0], ["Pa", "3a", 0, 0, 0], ["Se", "6c", 0, 0, 0.275], ["Se", "18h", 0.1614, 0.8386, 0.6066]]}}, "notes_on_the_results": {"notes": ["Through its 6 Se, Sc shares edges with 4 Sc and 2 Pa. Through its 6 Se, Pa shares edges with 6 Sc. That count leaves out Cs.", "The relaxed crystal is itself among the listed phases, one from Alexandria.", "The magnetic order is undecided, since the lowest states are too close to rank with confidence. The spins lie 8.0 Å or more apart and hardly couple, so they would be paramagnetic at all but the lowest temperatures."]}, "run_times": {"relaxation_and_ground_state": ["The learned potential PET-MAD, first guess at the structure, which DFT may not use (15 atoms): 12 s on 4 vCPUs (AMD EPYC).", "r²SCAN+rVV10 single point, 4 runs (15 atoms): from 12 s (25 k-points, light settings) to 34 s (25 k-points, spin-polarised) on 4 vCPUs (Intel Xeon), summing to 93 s.", "r²SCAN+rVV10 single point, 5 runs (spin-polarised): from 10 s (15 atoms, 128 k-points) to 77 s (30 atoms, 64 k-points) on 16 vCPUs, summing to 2.3 min.", "r²SCAN+rVV10 relaxation (15 atoms, 50 k-points, spin-polarised, 5 steps): 18 s on 16 vCPUs (Intel Xeon).", "r²SCAN+rVV10 single point (30 atoms, 18 k-points, spin-polarised, light settings): 56 s on 16 vCPUs (Intel Xeon).", "r²SCAN+rVV10 single point (15 atoms, 36 k-points, spin-polarised, light settings): 58 s on 4 vCPUs (Intel Xeon).", "r²SCAN+rVV10 single point with band energies, 3 runs (30 atoms, spin-polarised): from 32 s (15 k-points, bands at 12 k-points) to 94 s (64 k-points, bands at 52 k-points) on 16 vCPUs, summing to 2.7 min.", "r²SCAN+rVV10+SOC single point with band energies (30 atoms, 15 k-points, bands at 12 k-points): 4.3 min on 16 vCPUs (Intel Xeon).", "Together these used 3.0 vCPU-hours."]}}